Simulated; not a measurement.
{"formula": "TiWNi6", "space_group": "P-6m2", "property": "Bader charges", "method": {"name": "r²SCAN, with Bader's analysis of the density", "program": "our DFT code", "known_error": "In our tests on over 100 crystals, our DFT code's and VASP's mean charges of an element differed by 0.01 e in the median, and by about 0.3 e at most, in perchlorates, where our DFT code's match a calculation with all the electrons."}, "notes": ["A Bader charge is not an oxidation state: in a salt it's usually smaller, and in an alloy it also counts how the atoms share the space.", "Our own script averages the atoms' charges, and gives any maximum of the density on a bond between two like atoms of a non-metal or metalloid to those atoms.", "Electrons between the atoms, as in an electride, count as an atom's unless the density has a maximum there.", "The values leave out spin–orbit coupling."], "structure": {"cell": {"a": 5.02, "c": 4.214}, "sites": [["Ti", "1a", 0, 0, 0], ["W", "1d", "1/3", "2/3", 0.5], ["Ni", "3j", 0.501, 0.499, 0], ["Ni", "3k", 0.8299, 0.1701, 0.5]], "relaxed_in": "r²SCAN", "starting_structure": "a calculated one, made by putting other elements into a structure from the Materials Project or the Crystallography Open Database and relaxing it with the learned potential PET-OMat"}, "values": {"mean_charges_e": {"Ti": 1.49, "W": 0.79, "Ni": -0.38}, "mean_basin_volumes_Å3": {"Ti": 8.8, "W": 13.6, "Ni": 11.6}}, "ground_state": {"method": "r²SCAN", "program": "our DFT code", "energy_above_hull_meV_per_atom": 23, "magnetic_order": "none"}, "run_times": {"this_property": ["Our DFT code, r²SCAN single point with Bader charges (8 atoms, 1,200 k-points): 35 s on 4 vCPUs (AMD EPYC)."]}}